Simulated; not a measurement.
{"material": "amorphous SiO₂/largely crystalline HfO₂ with an oxide layer of 75% In and 25% Ge", "family": "dipole layers between amorphous silica and largely crystalline hafnia", "design": {"dopant": "Ge", "codopant": "In", "share": 75}, "added_cations_1e14_per_cm2": {"Ge": 1.81, "In": 5.44}, "method": "Learned potentials made this structure. NEP89 quenched the two films, and PET-MAD relaxed them, and then, with every mass set to 25 u, melted the middle of the stack at 5000 K, held it at 3200 K for 4.5 ps, cooled it to 1400 K in 9 ps and then to 100 K, and relaxed it. r²SCAN at 500 eV (PAW, Γ point, dipole correction) then relaxed it for up to 12 steps, towards 0.12 eV/Å. Atoms tagged 0 stayed where the potentials put them, and those tagged 2 moved as one body. The undoped stacks' and crystalline oxides' values were calculated beforehand in the DFT code, with the same PAW files. A threshold shift is the vacuum step of a blank, which is the same stack with a layer of HfO₂, less this stack's.", "check_against_measurements": "This method missed its check: for six elements, differences between mean shifts were 0.32 V off, where 0.25 was allowed and predicting no change gives 0.44. That supports a large change's direction, and not its size. The other quantities are unchecked. No measured shift was compared for Ge. No measured shift was compared for In.", "limits": "There is no silicon channel, gate metal or fixed charge, and the layer was put at the interface by hand. The potentials have no explicit long-range electrostatics. PET-MAD's energies favour large dipoles more than r²SCAN's do, so it probably exaggerates differences between layers. The slab's free faces can set its gap. The melt's height is fixed by an assumed volume for each oxide, which the added thickness mostly repeats.", "note": "This is one small glass. Its step scatters from glass to glass by 0.6 to 1.2 V, depending on the layer, so only the mean of many is a prediction. A state's shares are as the DFT code divides it among the atoms, and another division would give other shares.", "zero_of_the_shifts": "The blank only adds HfO₂ to HfO₂, which should shift nothing, yet its vacuum step lies 0.26 ± 0.05 V from that of the stack with no layer, for an unknown cause. So the zero of these shifts is unsure by about that much, and those from the blank were mostly more negative than the measured ones. This layer's mean shift is negative from the blank and positive from the stack with no layer, so the calculation doesn't show which way it moves a threshold.", "threshold_shift_of_all_cells_V": {"mean": -0.143, "standard_error": 0.076, "cells": 127, "mean_from_the_stack_with_no_layer": 0.118}, "r2SCAN": {"vacuum_step_hafnia_less_silica_eV": -1.11, "slab_gap_eV": 2.97, "highest_filled_state_shares": {"Si": 0.0, "O": 0.94, "Hf": 0.06, "In": 0.0, "Ge": 0.0}, "lowest_empty_state_shares": {"Si": 0.02, "O": 0.56, "Hf": 0.11, "In": 0.28, "Ge": 0.03}, "threshold_shift_V": -0.05, "largest_force_left_eV_per_angstrom": 0.051, "dopants": {"Ge": {"effective_coordination_number": 3.94, "oxygen_bond_angstrom": 1.76, "share_of_its_oxygens_on_Si": 0.38, "share_of_its_oxygens_on_Hf": 0.38}, "In": {"effective_coordination_number": 4.76, "oxygen_bond_angstrom": 2.126, "share_of_its_oxygens_on_Si": 0.22, "share_of_its_oxygens_on_Hf": 0.65}}, "Si_O_Si_bridges": 42, "oxygens_on_one_Si": 12, "O_O_bonds": 0}, "structure_from_the_learned_potentials": {"cell_angstrom": [10.5, 10.5, 30.0], "elements": "Si Si O O Si O Si O Si Si O O O O O O Si O O Si O O Si O O O O O Si O O O O Si O O Si Si O O Si O Si Si O O Si Si O O O O O O Si O O O O O O O Si O O Si O Si Si O O Si O O O O O O Hf O Hf O O O Hf O O O O O O O Hf O O Hf O O O Hf O Hf Hf Hf Hf O Hf O Hf Hf O Hf O O O O O Hf O O Hf Hf O O Hf Hf O O O O O O O O O Hf Hf O O O Hf O Hf Hf O O In O In O In In O O O O O Ge O O In O Ge O In", "tags": "010100001110000111011110010011111110011000011100010101100011100111101110222111122111211111221222111121221221211221212112212121111211122211211112111111111111111111111", "positions_angstrom": [[4.026, 0.804, 6.459], [7.587, 1.058, 12.518], [7.85, 9.579, 5.613], [7.645, 6.867, 10.16], [6.425, 9.243, 6.371], [7.815, 1.216, 8.827], [9.622, 6.257, 6.289], [5.628, 2.714, 9.107], [4.687, 8.004, 10.98], [2.732, 2.53, 11.249], [9.584, 4.199, 12.58], [0.784, 2.546, 5.768], [5.471, 4.987, 5.82], [0.204, 5.222, 5.588], [9.85, 6.064, 7.907], [5.187, 7.641, 9.469], [6.941, 2.099, 9.911], [1.83, 9.705, 9.538], [6.724, 6.075, 7.881], [6.302, 6.441, 9.361], [10.388, 4.506, 10.096], [3.586, 3.747, 10.578], [0.346, 4.284, 11.637], [9.876, 7.841, 5.942], [8.093, 5.905, 5.779], [3.768, 9.312, 11.219], [2.8, 4.302, 5.708], [1.184, 4.244, 7.781], [7.774, 10.033, 15.03], [6.61, 1.109, 11.18], [1.644, 6.222, 9.484], [2.359, 1.687, 9.921], [4.901, 0.825, 14.542], [4.695, 4.0, 9.417], [5.623, 5.154, 10.032], [3.598, 0.368, 7.993], [8.024, 10.09, 8.737], [2.074, 6.613, 10.991], [9.788, 6.244, 14.605], [4.524, 2.376, 6.303], [1.084, 0.961, 6.072], [5.212, 10.276, 5.987], [9.383, 9.387, 6.183], [7.646, 8.17, 11.131], [7.162, 10.386, 13.579], [3.533, 1.87, 12.488], [1.238, 4.073, 6.169], [2.177, 0.593, 8.782], [4.113, 4.438, 7.96], [10.086, 2.559, 18.9], [6.049, 7.687, 5.972], [1.312, 5.614, 12.085], [2.629, 0.649, 5.591], [8.101, 9.423, 10.203], [5.158, 0.296, 16.045], [6.734, 9.429, 7.973], [9.28, 9.691, 7.788], [1.032, 0.646, 7.659], [7.762, 3.359, 10.548], [1.335, 3.057, 11.846], [1.419, 8.022, 11.451], [10.432, 10.447, 5.49], [4.257, 4.004, 6.403], [4.186, 9.466, 16.273], [7.418, 2.529, 13.212], [2.139, 9.471, 11.1], [6.661, 10.212, 16.192], [0.467, 5.274, 8.801], [3.518, 1.585, 14.099], [8.702, 8.077, 12.351], [1.418, 10.472, 12.076], [6.55, 6.152, 6.286], [5.424, 9.925, 23.698], [7.89, 8.506, 22.355], [2.875, 10.049, 23.811], [0.759, 2.183, 16.657], [1.538, 3.154, 20.15], [10.461, 1.309, 21.709], [9.316, 1.534, 17.033], [10.398, 10.076, 23.854], [9.726, 1.502, 23.501], [5.792, 7.992, 18.055], [0.173, 8.349, 21.814], [2.367, 0.552, 14.598], [9.493, 4.84, 23.368], [6.33, 5.33, 18.299], [6.078, 3.908, 15.953], [1.165, 6.284, 19.902], [5.029, 1.487, 17.132], [0.094, 4.841, 21.708], [2.986, 6.706, 23.739], [7.914, 4.654, 22.184], [5.973, 1.511, 19.153], [0.49, 3.165, 23.648], [8.359, 6.532, 23.829], [6.646, 10.11, 22.128], [9.814, 0.125, 18.45], [5.224, 3.291, 19.252], [7.422, 2.618, 20.488], [7.571, 4.258, 17.05], [5.454, 1.45, 21.892], [0.73, 9.055, 18.721], [4.129, 8.388, 23.249], [1.819, 3.161, 22.122], [7.569, 7.016, 18.485], [2.642, 8.415, 21.835], [1.531, 10.112, 22.205], [7.063, 5.349, 12.665], [4.181, 1.202, 23.502], [1.538, 1.681, 18.636], [9.365, 7.997, 18.368], [9.551, 8.181, 23.406], [0.299, 6.592, 23.71], [4.52, 0.13, 19.377], [2.72, 4.953, 21.894], [8.601, 4.882, 19.151], [5.707, 1.892, 24.51], [6.652, 4.438, 20.106], [5.262, 8.52, 21.46], [8.577, 3.112, 24.21], [6.855, 6.48, 22.312], [0.018, 4.535, 19.641], [7.965, 1.022, 22.78], [2.869, 2.859, 17.946], [4.249, 5.089, 23.403], [4.603, 8.754, 19.52], [7.119, 6.659, 20.376], [8.12, 6.189, 16.699], [2.878, 8.123, 18.89], [3.406, 3.166, 23.573], [1.45, 10.366, 20.081], [5.414, 5.06, 21.674], [5.979, 7.03, 14.892], [5.478, 6.918, 23.686], [2.659, 1.297, 21.981], [1.613, 6.616, 22.141], [4.261, 3.518, 16.689], [7.198, 10.494, 20.136], [5.938, 4.445, 24.19], [0.64, 4.903, 17.674], [2.123, 9.416, 15.641], [1.159, 7.828, 16.994], [4.681, 7.362, 16.146], [6.767, 2.959, 23.27], [6.107, 8.219, 11.767], [3.52, 2.934, 14.987], [9.728, 7.52, 16.242], [9.122, 0.767, 12.163], [8.967, 1.193, 20.18], [2.989, 7.575, 14.978], [7.82, 6.742, 13.937], [1.293, 6.528, 14.167], [8.306, 8.526, 15.091], [1.527, 4.664, 15.077], [3.834, 5.629, 16.957], [1.658, 10.322, 17.427], [3.652, 6.747, 11.337], [0.504, 3.9, 16.194], [0.612, 8.701, 14.441], [9.258, 3.525, 16.106], [10.174, 9.679, 12.831], [9.046, 0.463, 15.401], [7.87, 3.914, 12.236], [7.576, 2.185, 17.813], [2.231, 6.249, 18.1]]}, "structure_after_r2SCAN": {"cell_angstrom": [10.5, 10.5, 30.0], "elements": "Si Si O O Si O Si O Si Si O O O O O O Si O O Si O O Si O O O O O Si O O O O Si O O Si Si O O Si O Si Si O O Si Si O O O O O O Si O O O O O O O Si O O Si O Si Si O O Si O O O O O O Hf O Hf O O O Hf O O O O O O O Hf O O Hf O O O Hf O Hf Hf Hf Hf O Hf O Hf Hf O Hf O O O O O Hf O O Hf Hf O O Hf Hf O O O O O O O O O Hf Hf O O O Hf O Hf Hf O O In O In O In In O O O O O Ge O O In O Ge O In", "tags": "010100001110000111011110010011111110011000011100010101100011100111101110222111122111211111221222111121221221211221212112212121111211122211211112111111111111111111111", "positions_angstrom": [[4.026, 0.804, 6.459], [7.375, 1.143, 12.52], [7.85, 9.579, 5.613], [7.596, 6.906, 10.152], [6.425, 9.243, 6.371], [7.815, 1.216, 8.827], [9.622, 6.257, 6.289], [5.628, 2.714, 9.107], [4.611, 8.0, 10.995], [2.636, 2.583, 11.19], [9.475, 4.226, 12.58], [0.784, 2.546, 5.768], [5.471, 4.987, 5.82], [0.204, 5.222, 5.588], [9.85, 6.064, 7.907], [5.124, 7.638, 9.482], [6.93, 2.106, 9.896], [1.84, 9.702, 9.53], [6.724, 6.075, 7.881], [6.263, 6.454, 9.353], [10.299, 4.552, 10.077], [3.553, 3.765, 10.55], [0.229, 4.324, 11.622], [9.876, 7.841, 5.942], [8.093, 5.905, 5.779], [3.684, 9.298, 11.27], [2.8, 4.302, 5.708], [1.184, 4.244, 7.781], [7.418, 10.161, 15.007], [6.489, 1.139, 11.136], [1.634, 6.203, 9.507], [2.29, 1.732, 9.871], [4.554, 0.926, 14.51], [4.689, 3.997, 9.412], [5.604, 5.159, 10.03], [3.598, 0.368, 7.993], [8.024, 10.09, 8.737], [2.014, 6.609, 11.024], [9.452, 6.339, 14.618], [4.524, 2.376, 6.303], [1.084, 0.961, 6.072], [5.212, 10.276, 5.987], [9.383, 9.387, 6.183], [7.581, 8.2, 11.125], [6.847, 10.491, 13.539], [3.36, 1.881, 12.436], [1.238, 4.073, 6.169], [2.177, 0.593, 8.782], [4.113, 4.438, 7.96], [9.482, 2.926, 18.814], [6.049, 7.687, 5.972], [1.187, 5.644, 12.1], [2.629, 0.649, 5.591], [8.079, 9.45, 10.214], [4.776, 0.444, 16.023], [6.734, 9.429, 7.973], [9.28, 9.691, 7.788], [1.032, 0.646, 7.659], [7.737, 3.359, 10.56], [1.233, 3.107, 11.772], [1.348, 8.019, 11.45], [10.432, 10.447, 5.49], [4.257, 4.004, 6.403], [3.784, 9.633, 16.272], [7.196, 2.62, 13.196], [2.056, 9.47, 11.107], [6.3, 10.408, 16.163], [0.467, 5.274, 8.801], [3.184, 1.677, 14.044], [8.584, 8.131, 12.38], [1.258, 10.483, 12.007], [6.55, 6.152, 6.286], [4.77, 10.32, 23.605], [7.236, 8.9, 22.263], [2.221, 10.443, 23.719], [0.193, 2.452, 16.627], [0.953, 3.54, 20.039], [9.815, 1.714, 21.616], [8.769, 1.784, 16.945], [9.744, 10.471, 23.762], [9.072, 1.897, 23.409], [5.35, 8.282, 17.931], [-0.494, 8.731, 21.711], [2.002, 0.674, 14.538], [8.839, 5.234, 23.276], [5.798, 5.684, 18.167], [5.532, 4.152, 15.916], [0.551, 6.682, 19.803], [4.584, 1.67, 17.06], [-0.551, 5.211, 21.605], [2.332, 7.101, 23.646], [7.26, 5.048, 22.092], [5.356, 1.84, 19.078], [-0.164, 3.56, 23.555], [7.705, 6.926, 23.736], [5.992, 10.505, 22.036], [9.306, 0.462, 18.414], [4.655, 3.658, 19.015], [6.764, 3.002, 20.407], [7.025, 4.494, 16.999], [4.8, 1.844, 21.8], [0.211, 9.314, 18.69], [3.475, 8.783, 23.157], [1.165, 3.556, 22.03], [7.101, 7.296, 18.404], [1.988, 8.81, 21.743], [0.877, 10.506, 22.112], [6.93, 5.406, 12.641], [3.527, 1.597, 23.41], [0.934, 1.947, 18.607], [8.884, 8.301, 18.295], [8.897, 8.576, 23.314], [-0.355, 6.986, 23.618], [3.949, 0.419, 19.314], [2.066, 5.348, 21.802], [7.998, 5.245, 19.129], [5.053, 2.287, 24.417], [6.008, 4.82, 20.003], [4.642, 8.887, 21.386], [7.923, 3.506, 24.118], [6.201, 6.875, 22.219], [-0.569, 4.888, 19.541], [7.311, 1.416, 22.688], [2.37, 2.953, 17.88], [3.595, 5.484, 23.311], [4.156, 9.05, 19.401], [6.458, 7.044, 20.27], [7.685, 6.398, 16.651], [2.432, 8.375, 18.882], [2.751, 3.561, 23.48], [0.872, 10.703, 20.014], [4.758, 5.433, 21.567], [5.569, 7.163, 14.833], [4.824, 7.313, 23.593], [2.005, 1.692, 21.888], [0.958, 7.01, 22.048], [3.713, 3.708, 16.627], [6.596, 10.865, 20.049], [5.283, 4.839, 24.097], [0.087, 5.22, 17.582], [1.732, 9.602, 15.664], [0.722, 8.065, 16.998], [4.291, 7.485, 16.119], [6.112, 3.354, 23.178], [6.041, 8.224, 11.77], [3.117, 3.043, 14.888], [9.348, 7.65, 16.22], [8.927, 0.874, 12.224], [8.337, 1.603, 20.051], [2.599, 7.738, 14.996], [7.458, 6.874, 13.937], [0.951, 6.655, 14.15], [7.913, 8.646, 15.082], [1.155, 4.793, 15.087], [3.329, 5.812, 16.945], [1.132, 10.555, 17.383], [3.59, 6.74, 11.366], [-0.051, 4.166, 16.118], [0.272, 8.818, 14.441], [8.704, 3.776, 16.01], [9.991, 9.784, 12.791], [8.682, 0.594, 15.378], [7.753, 3.975, 12.233], [7.042, 2.447, 17.768], [1.756, 6.507, 18.082]]}, "run_times": ["melt and quench of 2 cells with the learned potential PET-MAD, 64 runs (165 atoms): 2,403 to 6,592 s each on 4 vCPUs (AMD EPYC, Intel Xeon).", "r²SCAN relaxation, 128 runs (165 atoms): 144 to 1,420 s each on 16 vCPUs (AMD EPYC, Intel Xeon).", "HSE06 single point, 4 runs (165 atoms): 436 to 690 s each on 16 vCPUs (AMD EPYC, Intel Xeon)."]}